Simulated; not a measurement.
{"property": "adsorption energy", "adsorbate": "N", "adsorbate_name": "nitrogen atom", "adsorbate_formula": "N", "surface": "bare amorphous InGaZnO₄", "series": ["Adsorption of single atoms on bare amorphous InGaZnO₄, changing the element", "Adsorption of NHx on bare amorphous InGaZnO₄, changing the number of H"], "definition": "The energy of the slab with one adsorbate, less those of the relaxed clean slab and the free adsorbate, so that a negative one means binding. It has no zero-point, thermal or spin–orbit term.", "method": "Plane-wave PAW DFT, with a dipole correction and Gaussian smearing of 0.01 eV, extrapolated to none. r²SCAN+rVV10 relaxed the slabs at a cutoff of 570 eV with the Γ point. rev-vdW-DF2, RPBE-D3, HSE06-D3 and ωB97M-V are self-consistent single points on those structures, at 510 eV (570 for ωB97M-V). D3 is the dftd3 library's, with zero damping for RPBE and Becke–Johnson damping for HSE06. The free adsorbate is in a box, at Γ. The DFT code's cutoffs are the middle of a smooth edge, and its single points have its search for lower electronic states. Its runs with the adsorbate are spin-polarised, with the total moment held.", "slab": "The slab was cut from a glass that the learned potential PET-MAD-S 1.6 quenched from the melt, and that r²SCAN+rVV10 relaxed to zero stress. Its lower part is held, and carries three split water molecules. That potential placed the water, and annealed the slab, and r²SCAN+rVV10 then chose among several forms. Its cell has 51 O, 12 Zn, 12 In, 12 Ga and 6 H, and one adsorbate on one side, which is 0.86 per nm².", "search": "The learned potential PET-MAD with D3 proposed poses from 64 starts and 8 further moves. DFT took a few steps in 20 trials, starting with 1 or 3 unpaired electrons, and went on to relax 3. The search didn't look for reactions with the surface or for sites beneath it, which may lie lower. Starts were put in contact, so a barrier may lie between the gas and a structure here.", "known_errors": "Against 25 measured energies of small molecules on bare MgO, TiO₂ and ZnO, r²SCAN+rVV10 passed our check. It missed them by 0.12 eV on average (20% of their mean), always binding too strongly, and changes between like cases by 0.08 eV (23%). The other methods' errors in the energies were 9% in rev-vdW-DF2, 17% in RPBE-D3, 24% in HSE06-D3 and 19% in ωB97M-V. None of those adsorbates was a radical or a reactive fragment, so this case counts as unchecked. In 76 adsorptions of molecules on silicon and, less often, its oxide and nitride, mostly weak ones, the mean differences from our values corrected to CCSD(T) were 8% (0.05 eV) for r²SCAN+rVV10, 10% for rev-vdW-DF2, 12% for ωB97M-V, 15% for RPBE-D3 and 17% for HSE06-D3. In 70 random cases, two searches that were at least as thorough as this one differed by over 0.05 eV in five (by up to 1.2 eV, or about 50%), and in a sixth only one of them found a minimum with the molecule whole. So a lower structure is missed in a few per cent or more. In 25 cases, 1.3 to 2 times the area moved the energy by 0.02 eV on average (1%), and 0.19 at most. In 27 cases on nine crystalline faces, a slab half as thick again moved it by 0.01 eV on average (1%) and 0.08 at most, but on rutile TiO₂(110) the thickness moved it by up to 0.3 eV (12%). ", "notes": ["This is one patch of 1.2 nm² of one glass, whose sites differ from each other and from other patches'."], "adsorption_energy_eV": {"r²SCAN+rVV10": -2.28, "rev-vdW-DF2": -2.71, "RPBE-D3": -2.67, "HSE06-D3": -2.39, "ωB97M-V": -2.22}, "the_same_from_half_of_N2_eV": {"r²SCAN+rVV10": 2.52, "rev-vdW-DF2": 2.44, "RPBE-D3": 2.39, "HSE06-D3": 2.52, "ωB97M-V": 2.79}, "in_r²SCAN+rVV10": {"geometry": {"about": "A bond here is a distance within 0.4 Å of the sum of two covalent radii, or 0.3 Å with H.", "binding": "It is bonded to 1 In, 1 O and 1 Zn of the surface. Within the slab 1 In–O bond opened.", "bonds_to_the_surface": {"adsorbate N to surface In (which had bonds to 4 O)": {"ang": [2.1], "bond_index_ICOBI": [0.68]}, "adsorbate N to surface O (which had bonds to 1 Ga and 2 In)": {"ang": [1.35], "bond_index_ICOBI": [1.29]}, "adsorbate N to surface Zn (which had bonds to 3 O)": {"ang": [2.07], "bond_index_ICOBI": [0.24]}}, "height_of_its_lowest_N_over_the_outermost_O_ang": -3.01, "largest_move_in_the_slab_but_for_H_ang": {"Ga": 0.78}, "shortest_distance_to_its_periodic_images_ang": 10.76}, "parts_of_the_energy_eV": {"straining_the_slab": 2.17, "joining_the_two_in_those_shapes": -4.45}, "rVV10's_term_within_the_whole_eV": -0.06, "bader_charges_e": {"net_on_the_adsorbate's_atoms": -0.41, "at_its_closest_bonds_before_and_after": {"surface In (which had bonds to 4 O)": [1.92, 1.84], "surface O (which had bonds to 1 Ga and 2 In)": [-1.31, -0.81], "surface Zn (which had bonds to 3 O)": [1.28, 1.3]}}, "shift_of_the_vacuum_level_on_adsorption_eV": -0.08, "moments_muB": {"free_adsorbate": 3.0, "clean_slab": 0.0, "slab_with_the_adsorbate": 1.0, "of_which_on_the_adsorbate_by_hirshfeld": 0.66, "largest_on_an_atom_of_the_slab": {"O": 0.24}}, "vibrations": {"about": "Harmonic and unscaled. The slab is fixed but for atoms bonded to the adsorbate (unless 6.5 or more times as heavy as their partner), so some modes are partly the slab's. The zero-point change is with all of it fixed. The adsorbed list has only modes with over 12% of their kinetic energy on the adsorbate. Modes against the surface are rough, and those under 100 cm⁻¹ aren't listed.", "adsorbed_per_cm": [1111], "change_of_zero_point_energy_on_adsorption_eV": 0.11}, "other_relaxed_structures": [{"binding": "It is bonded to 2 In and 1 O of the surface. Within the slab 2 In–O bonds opened and 1 Zn–O bond formed.", "closest_bonds": ["adsorbate N to surface In (which had bonds to 4 O), 2.10 Å", "adsorbate N to surface O (which had bonds to 1 Ga and 2 In), 1.34 Å"], "energy_from_the_same_zero_eV": -2.12}, {"binding": "It has become NO (with O from the slab, bonded to the surface's Ga). Within the slab 2 Ga–O bonds opened.", "energy_from_the_same_zero_eV": -1.97}], "structure": {"about": "In Å, from the slab's nearest atom, with z along the outward normal.", "cell_ang": [[10.829, 0.0, 0.0], [0.318, 10.751, 0.0], [0.0, 0.0, 28.0]], "adsorbate": ["N 0.55 1.15 -0.46"], "nearest_atoms_of_the_slab": ["O 0.00 0.00 0.00", "Zn 0.14 2.95 0.46", "In 1.91 0.82 -2.02", "Ga -1.07 0.27 1.63", "O -1.20 2.11 1.63", "O -0.99 0.85 -3.02", "O 1.79 3.94 0.45", "O 2.71 2.74 -2.29", "In 1.11 -1.74 1.25", "O 3.71 -0.10 -1.60", "O 1.62 0.53 -4.00", "Zn 3.27 3.73 -0.70", "O 3.01 -1.20 1.15", "O -0.23 -0.98 2.55", "O -2.86 0.19 1.00", "O 0.03 3.77 -3.23", "O -0.81 4.80 -0.31"]}}, "orbital_levels_from_the_vacuum_eV": {"about": "A thin slab's edges differ from a thick crystal's, and may be those of either face. An empty level within 1.2 eV of the vacuum is left out.", "r²SCAN+rVV10": {"clean_slab_over_the_whole_zone": {"highest_filled": -7.22, "lowest_empty": -5.28}, "free_adsorbate": {"highest_filled": -8.85, "lowest_empty": -3.11}, "with_the_adsorbate_on_the_mesh": {"highest_filled": -6.75, "lowest_empty": -5.14, "shares_of_those_on_the_adsorbate": [0.31, 0.01]}}, "HSE06": {"clean_slab_over_the_whole_zone": {"highest_filled": -8.01, "lowest_empty": -4.99}, "free_adsorbate": {"highest_filled": -9.79, "lowest_empty": -2.74}, "with_the_adsorbate_on_the_mesh": {"highest_filled": -7.47, "lowest_empty": -4.83, "shares_of_those_on_the_adsorbate": [0.34, 0.01]}}}, "runs_below": "They are those on the slab with its adsorbate, and any that ran out of memory. The references' had like inputs, and are left out with their warnings. The first steps were stopped after six on purpose, which the DFT code can call a failure.", "run_times": ["search for poses with the learned potential PET-MAD-S 1.6.0 and D3 (94 atoms): 805 s on 16 vCPUs (AMD EPYC).", "r²SCAN+rVV10 first steps from several poses in the DFT code, 5 runs (94 atoms): 472 to 700 s each on 8 vCPUs (AMD EPYC).", "r²SCAN+rVV10 forces at displaced structures, for vibrations, in the DFT code (94 atoms): 824 s on 8 vCPUs (AMD EPYC).", "r²SCAN+rVV10 single point, 3 runs (94 atoms): 180 to 273 s each on 8 vCPUs (AMD EPYC).", "rev-vdW-DF2 and RPBE single points (94 atoms): 173 s on 8 vCPUs (AMD EPYC).", "HSE06 single point (94 atoms): 19 s on one H200.", "ωB97M-V single point (94 atoms): 38 s on one H200."]}